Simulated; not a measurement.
{"formula": "C8H4F3N", "space_group": "P2_1/c", "property": "spin–orbit splittings at the band edges", "method": {"name": "r²SCAN with spin–orbit coupling", "program": "dft", "known_error": "In our tests on 11 semiconductors with no atom heavier than tellurium, r²SCAN's split-off energies were typically 5% under the measured ones (in Carrier and Wei, arXiv:cond-mat/0403409), while its gaps are usually too narrow, and its spin splittings have had only one test against measurement (Sakano et al., arXiv:1205.3005)."}, "notes": ["The bands, and so the gap, were made self-consistent with spin–orbit coupling, with no atom moved.", "The crystal has an inversion, which with time reversal keeps every level twofold, so no band's spins are split.", "Coordinates of k are in the reciprocal axes of the conventional cell.", "The remaining notes are on the crystal's structure and ground state.", "In a crystal of molecules, the gap in r²SCAN+rVV10 was typically 35 to 45% narrower than by G₀W₀ in our tests."], "values": {"r²SCAN_gap_without_the_coupling_eV": 4.01, "r²SCAN_gap_with_the_coupling_eV": 4.01, "valence_top_at": "near k = (0.5, 0.46, −0.04)", "conduction_bottom_at": "near k = (0.5, 0.25, 0)", "valence_spin_splitting_meV": 0, "valence_spin_splitting_coefficient_α_eV_Å": 0, "conduction_spin_splitting_meV": 0, "conduction_spin_splitting_coefficient_α_eV_Å": 0}, "structure": {"cell": {"a": 7.926, "b": 5.893, "c": 15.403, "beta": 109.05}, "sites": [["C", "4e", 0.1589, 0.2392, 0.071], ["C", "4e", 0.1654, 0.1869, 0.4162], ["C", "4e", 0.2034, 0.1166, 0.5075], ["C", "4e", 0.2115, 0.0487, 0.3549], ["C", "4e", 0.2838, 0.5937, 0.037], ["C", "4e", 0.2931, 0.6593, 0.8847], ["C", "4e", 0.3274, 0.7315, 0.9747], ["C", "4e", 0.3415, 0.6936, 0.317], ["H", "4e", 0.0982, 0.1528, 0.894], ["H", "4e", 0.1837, 0.1012, 0.2842], ["H", "4e", 0.3106, 0.6482, 0.1074], ["H", "4e", 0.3877, 0.6049, 0.4966], ["N", "4e", 0.1241, 0.1209, 0.1226], ["F", "4e", 0.1957, 0.6113, 0.2517], ["F", "4e", 0.4359, 0.6915, 0.7728], ["F", "4e", 0.4404, 0.5131, 0.3572]], "relaxed_in": "r²SCAN+rVV10", "starting_structure": "a measured one from the Crystallography Open Database"}, "ground_state": {"method": "r²SCAN+rVV10", "program": "dft", "energy_above_hull_meV_per_atom": 314, "magnetic_order": "none"}, "notes_on_the_results": {"notes": ["Without the coupling, neither edge is a threefold level that lies clear of the other bands, so no split-off energy is given.", "The remaining notes are on the crystal's structure and ground state.", "Its volume ends 7% smaller than in the measured structure from which it began. The calculation leaves out thermal and zero-point expansion."]}, "run_times": {"this_property": ["r²SCAN single point, 2 runs (64 atoms): 9 s (18 k-points) and 19 s (60 k-points) on 16 vCPUs (AMD EPYC).", "r²SCAN single point with band energies, 3 runs (64 atoms, 18 k-points): from 25 s (bands at 42 k-points) to 37 s (bands at 89 k-points) on 16 vCPUs (AMD EPYC), summing to 88 s.", "r²SCAN+SOC single point with band energies (64 atoms, 18 k-points, with a search for the band edges over many further k-points): 53 s on 16 vCPUs (Intel Xeon).", "Together these used 45 vCPU-minutes."]}}